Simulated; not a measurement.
{"step": "CH2C(O)CHC(CH2)O* → CH2C(O)CHC(CH)O* + H*", "face": "Rh(111)", "about": "Part of a network of reactions for the thermal atomic layer deposition of Rh on itself. The slab was cut from the crystal at rev-vdW-DF2's lattice (a = 3.811 Å), and is 6.6 Å thick, with its lowest 50% of atoms held. In rev-vdW-DF2's tests of this slab with Cl, CO and an adatom, a finer k-mesh than the energies' moved an energy of adsorption by up to 0.01 eV (0.6%), a wider cell (where the site was the same) by 0.04 eV (2.1%), and more held layers by 0.06 eV (3.0%), where the percentages are of those energies' mean size. The clean slab has no moment in rev-vdW-DF2, but r²SCAN+rVV10 has a magnetic state that is 3 meV an atom lower, which isn't used.", "method": "Plane-wave PAW DFT in our DFT code. rev-vdW-DF2 made the structures and vibrations, from starts that learned potentials proposed, and r²SCAN+rVV10, optB88-vdW and RPBE are single points on those structures. optB88-vdW is close kin to rev-vdW-DF2, so their agreement shows little, and RPBE has no dispersion, so it binds large fragments too weakly. A star marks what is adsorbed. Each fragment is alone in its cell on a clean face, where a film that grows is crowded and rough. Energies are electronic, with no zero-point energy unless they say so. The slab is Rh64, with its lowest 32 atoms held, in a cell of 1.01 nm² by 22.5 Å, with a dipole correction. Its k-mesh is 2×2 shifted for structures and 3×3 shifted for energies, which are extrapolated from a Gaussian smearing of 0.2 eV. Each energy had a search for lower electronic states. rev-vdW-DF2's also tested for a magnet, and the other methods have spin only where it found one. Wavenumbers are with the slab held still, so by the reduced mass the stretch of a bond to one of its atoms is too low, by up to about half where that atom is much the lighter. Reactants and products are each at their lowest found, and apart, from runs that aren't among those timed here. Atoms count as bonded within 1.22 times the sum of their covalent radii plus 0.1 Å, and hollows of different stacking aren't told apart.", "search": "The learned potential PET-MAD began 18 scans and 40 guesses with the bonds half made, and refined the lowest, which it also tried at 24 other places. Another learned potential climbed from 32 copies of the lowest tops. DFT tried 3 of the lowest paths, and a lower one may exist. Moves between sites and conformers are taken to be faster than the step. One calculator jumped between all these structures, which is the likely cause of any warning on its trajectory's energy.", "known_errors": ["Against 15 barriers of small molecules on Ru, Rh, Ir and NiAl, derived from measurements (three are those of functionals that match molecular beams, one of them RPBE), the mean absolute error was 0.41 eV (46% of the mean size) in rev-vdW-DF2, 0.50 (55%) in r²SCAN+rVV10, 0.35 (39%) in optB88-vdW and 0.16 (18%) in RPBE. On average rev-vdW-DF2 put the 7 from the gas 0.56 eV (77%) too low, the 5 splittings on the surface 0.29 eV (31%) too low and the 3 recombinations 0.28 eV (22%) too high. In rev-vdW-DF2, 29 differences between them of over 0.2 eV (0.87 on average) were 58% off, and 86% had the right sign. So rev-vdW-DF2 missed our pass mark (0.2 eV and 25%, with differences under 50% off and 85% right in sign). RPBE met it. Trends between faces are barely tested. No measured case had a halogen, a precursor or a large ligand, or was on Mo or a silicide.", "A random 162 steps were searched again on PET-MAD alone, about three times as hard and from another seed. In rev-vdW-DF2 its top was over 0.1 eV lower (about 14% of a typical barrier) in 24, and that much higher in 11. Only 10 of the lower ones were converged saddles that lead to the products, and those were at most 0.5 eV lower.", "As a test of the program alone, VASP made r²SCAN+rVV10 single points on the same structures for 1099 steps of smaller fragments without spin. Its barriers differed from our DFT code's by a mean 0.004 eV (0.6% of their mean size), and by at most 0.03."], "outcome": "The top is a saddle that was converged on DFT's forces, with a negative curvature along its mode. DFT relaxations from its two sides gave the structures before and after it. Those could stop at 0.05 eV/Å, so either may be a shelf and no true minimum.", "top_above_the_reactants_eV": {"rev-vdW-DF2": 1.13, "r²SCAN+rVV10": 1.24, "optB88-vdW": 1.2, "RPBE": 0.99, "range": "0.25 eV, 22% of their mean size (0.11 eV without RPBE)"}, "reaction_energy_eV": {"rev-vdW-DF2": 0.54, "r²SCAN+rVV10": 0.63, "optB88-vdW": 0.62, "RPBE": 0.38, "range": "0.25 eV, 46% of their mean size (0.09 eV without RPBE)", "signs": "agree"}, "rates": {"about": "By transition-state theory, at kT/h over the highest in free energy of the top and the two sides, with no tunnelling, diffusion or count of equivalent paths. Where two fragments meet, a constant is per site, and is to be multiplied by both coverages. The adsorbate's atoms vibrate harmonically on a rigid slab, with imaginary modes and those under 50 cm⁻¹ raised to that, which understates the entropy of what is loosely bound.", "°C": [200, 300, 400], "forward": {"rev-vdW-DF2_zero_point_change_to_the_top_eV": -0.17, "rev-vdW-DF2_prefactor_over_the_top_at_300_°C_per_s": "2.9e+13", "log10_rate_constant_per_s": {"rev-vdW-DF2": [3.2, 5.1, 6.4], "r²SCAN+rVV10": [2.0, 4.1, 5.5], "optB88-vdW": [2.4, 4.4, 5.8], "RPBE": [4.7, 6.3, 7.4], "range": [2.7, 2.2, 1.9], "range_without_RPBE": [1.2, 1.0, 0.9]}}, "backward": {"rev-vdW-DF2_zero_point_change_to_the_top_eV": 0.0, "rev-vdW-DF2_prefactor_over_the_top_at_300_°C_per_s": "8.5e+12", "log10_rate_constant_per_s": {"rev-vdW-DF2": [6.6, 7.8, 8.6], "r²SCAN+rVV10": [6.3, 7.5, 8.4], "optB88-vdW": [6.6, 7.8, 8.6], "RPBE": [6.4, 7.6, 8.4], "range": [0.3, 0.3, 0.2], "range_without_RPBE": [0.3, 0.3, 0.2]}}}, "in_rev-vdW-DF2": {"apart": {"CH2C(O)CHC(CH2)O*": "C to 1 Rh (×3); O to 1 Rh (×2)", "CH2C(O)CHC(CH)O*": "C to 2 Rh; C to 1 Rh (×2); O to 1 Rh", "H*": "H to 3 Rh"}, "along_the_path": {"before": {"eV_against_the_top_on_the_structures_mesh": -0.22, "parting_C1–H2_Å": 1.17, "bonded": "C to 2 Rh; H to 1 Rh; C to 1 Rh (×3); O to 1 Rh"}, "top": {"eV_against_the_top_on_the_structures_mesh": 0.0, "parting_C1–H2_Å": 1.58, "bonded": "C to 2 Rh; H to 1 Rh; C to 1 Rh (×2); O to 1 Rh"}, "after": {"eV_against_the_top_on_the_structures_mesh": -0.58, "parting_C1–H2_Å": 2.88, "bonded": "C to 2 Rh; H to 3 Rh; C to 1 Rh (×2); O to 1 Rh"}}, "at_the_top": {"bonds_to_the_slab_Å": {"C1–Rh(s)": [2.08, 2.12], "H2–Rh(s)": [1.61], "C6–Rh(s)": [2.1], "C9–Rh(s)": [2.13], "O12–Rh(s)": [2.04]}, "own_bonds_Å": {"C1–C4": 1.49, "C4–O5": 1.23, "C4–C6": 1.52, "C6–C8": 1.47, "C8–C9": 1.45, "C8–O12": 1.31}, "bader_charge_e": -0.66, "bader_charges_e": {"C1": -0.26, "C4": 0.96, "O5": -1.06, "C6": -0.12, "C8": 0.66, "C9": -0.11, "O12": -1.02}, "work_function_eV": {"clean": 5.43, "with_it": 5.63}, "d_band_centre_of_the_bonded_atoms_when_clean_eV": -1.77, "largest_move_of_a_slab_atom_Å": 0.15, "wavenumbers_cm-1": "766i 60 92 115 215 279 303 323 359 394 398 441 467 568 608 631 672 718 813 866 881 937 942 991 1093 1146 1201 1248 1297 1415 1616 1885 2906 2986 3006 3097", "structure_Å": "C1 0.00 0.00 1.71; H2 -1.57 -0.19 1.75; H3 0.03 0.96 2.25; C4 0.44 -1.10 2.62; O5 0.96 -0.86 3.70; C6 0.26 -2.53 2.13; H7 -0.61 -3.03 2.58; C8 1.46 -3.38 2.14; C9 2.80 -2.82 2.21; H10 3.56 -3.55 2.50; H11 2.91 -1.84 2.68; O12 1.31 -4.68 2.08; Rh(s) -1.35 -0.25 0.15; Rh(s) 1.35 -0.22 0.10; Rh(s) 0.01 -2.60 0.05; Rh(s) 2.76 -2.59 0.10; Rh(s) 1.36 -4.95 0.05"}}, "run_times": ["a search for a fragment's poses with the learned potential PET-MAD (76 atoms): 205 s on 16 vCPUs (AMD EPYC).", "a search for a step's saddles with the learned potential PET-MAD (76 atoms): 1,432 s on 16 vCPUs (AMD EPYC).", "rev-vdW-DF2 search for a saddle and its ends in our DFT code, with the learned potential PET-MAD choosing the steps (76 atoms): 602 s on 16 vCPUs (AMD EPYC).", "rev-vdW-DF2 relaxation of a slab in our DFT code (64 atoms): 27 s on 16 vCPUs (AMD EPYC).", "rev-vdW-DF2 single point on a slab in our DFT code, with a search for lower electronic states, 3 runs (64 to 76 atoms): 21 to 288 s each on 16 vCPUs (AMD EPYC).", "r²SCAN+rVV10 single point on a slab in our DFT code, with a search for lower electronic states, 2 runs (64 to 76 atoms): 103 to 135 s each on 16 vCPUs (AMD EPYC).", "optB88-vdW single point on a slab in our DFT code, with a search for lower electronic states, 2 runs (64 to 76 atoms): 43 to 46 s each on 16 vCPUs (AMD EPYC).", "RPBE single point on a slab in our DFT code, with a search for lower electronic states, 2 runs (64 to 76 atoms): 26 to 51 s each on 16 vCPUs (AMD EPYC).", "searches for saddles and their ends with a learned potential, and not DFT (76 atoms): 15 s on one shared H100.", "rev-vdW-DF2 force constants of an adsorbate by finite differences in our DFT code, 2 runs (76 atoms): 409 to 421 s each on 16 vCPUs (AMD EPYC)."]}